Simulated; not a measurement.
{"formula": "Ce3AmZr4O14", "space_group": "R-3m", "property": "a calculation that gave no result", "of": {"calculation": "harmonic phonons", "settings": {"functional": "r2SCAN+U", "listed": true}}, "method": {"name": "harmonic phonons, for the crystal as relaxed in r²SCAN+U (U = 1 eV on Ce)", "program": "dft"}, "notes": ["The remaining notes are on the crystal's structure and ground state.", "One compound that might be among its lowest competing phases, Ce₅Am₁₁O₂₄ (structure by analogy, space group P1, with 40 atoms in its primitive cell), went uncalculated, so the energy above the hull may be too low.", "Nearly all the compounds of Am from which the hull is built are copies of like elements' compounds, so a missing competing phase is likelier than usual.", "A partly filled 5f shell has several states in r²SCAN, and a calculation can end in one that is up to 0.1 eV per atom above the lowest, with another gap and another ranking of the magnetic orders. In our tests against measurement, r²SCAN bound trivalent americium too weakly, by about 0.8 eV for each Am atom, and tetravalent by 0.4. So it can make americium divalent where it really isn't.", "The ground state's moments on americium are the spins alone, without the orbital moments that spin–orbit coupling brings. In trivalent americium, the usual kind, the orbital moment cancels the spin, so americium may really have no moment.", "r²SCAN puts the filled 5f levels of americium too high and the empty ones too low, so the real gap may be much wider than r²SCAN's, as it was by 1.5 to 2 eV in our tests of three dioxides.", "The ground state's two gaps alone don't show whether spin–orbit coupling has inverted the bands.", "r²SCAN+U can choose the wrong magnetic order, or give one to a crystal that really has none."], "caution": "The crystal's structure or ground state is in some doubt; see the notes after the results.", "structure": {"cell": {"a": 7.58, "c": 18.626}, "sites": [["Ce", "9d", 0.5, 0, 0.5], ["Am", "3a", 0, 0, 0], ["Zr", "3b", 0, 0, 0.5], ["Zr", "9e", 0.5, 0, 0], ["O", "6c", 0, 0, 0.1239], ["O", "18h", 0.1389, 0.8611, 0.4443], ["O", "18h", 0.1395, 0.8605, 0.6945]], "relaxed_in": "r²SCAN+U (U = 1 eV on Ce)", "starting_structure": "a guess, made by putting other elements into another crystal's structure, with its cell estimated from like compounds, by learned potentials and a fit to DFT's volumes"}, "ground_state": {"method": "r²SCAN+U", "program": "dft", "energy_above_hull_meV_per_atom": 0, "magnetic_order": "ferromagnetic", "kind_of_order_is_decided_in_this_method": false}, "notes_on_the_results": {"notes": ["It was stopped before it finished.", "The remaining notes are on the crystal's structure and ground state.", "The magnetic order is undecided, since the lowest states are too close to rank with confidence."]}, "run_times": {"this_calculation": ["r²SCAN+U single point, 36 runs (spin-polarised): from 71 s (22 atoms, 128 k-points) to 87 min (44 atoms, 64 k-points) on 16 vCPUs, summing to 20 h.", "r²SCAN+U single point, 22 runs (44 atoms, 64 k-points, spin-polarised): 12 to 94 min each on 32 vCPUs (Intel Xeon), summing to 17 h.", "r²SCAN+U single point, with its SCF unconverged, 37 runs (44 atoms, 64 k-points, spin-polarised): 32 min to 2.3 h each on 16 vCPUs, summing to 35 h.", "r²SCAN+U single point, stopped by an error, 2 runs (44 atoms, 64 k-points, spin-polarised): 55 to 64 min each on 16 vCPUs (Intel Xeon).", "Together these used 1450 vCPU-hours."]}}